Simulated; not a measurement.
{"formula": "La8Zn2Ga", "space_group": "C2/m", "property": "relaxed structure and formation energy", "method": {"name": "r²SCAN", "program": "dft", "known_error": "On alloys and other crystals with few anions or none in our tests, it missed measured formation enthalpies by 0.05 eV per atom and volumes by 1.5% on average. Its competing phases and elements may have used any of our builds. Put on one zero, their energies agreed within 0.13 meV per atom in nine of ten, but about one magnetic run in fifty ended in another state."}, "notes": ["The hull is built from a list of measured and predicted phases of these elements, in the same method. Most of those were relaxed by a learned potential and then loosely by DFT, which in a few left the potential's cell as it was.", "The states at the Fermi level are averaged over about 0.1 eV.", "A label such as La1 counts that element's sites, in the structure's order.", "The formation energy is relative to double hcp La, hcp Zn and α-Ga.", "Our list of phases has no other structure of this formula, so none was compared."], "structure": {"cell": {"a": 18.898, "b": 5.16, "c": 7.539, "beta": 112.51}, "sites": [["La", "4i", 0.086, 0, 0.4618], ["La", "4i", 0.1718, 0, 0.9916], ["La", "4i", 0.3045, 0, 0.6808], ["La", "4i", 0.481, 0, 0.2292], ["Zn", "4i", 0.3285, 0, 0.3034], ["Ga", "2a", 0, 0, 0]], "relaxed_in": "r²SCAN", "before_relaxation": {"source": "a calculated one from the Alexandria database", "space_group": "C2/m", "cell": {"a": 18.6, "b": 5.15, "c": 7.66, "beta": 112.14}, "sites": [["La", "4i", 0.087, 0, 0.4572], ["La", "4i", 0.1712, 0, 0.9784], ["La", "4i", 0.3046, 0, 0.6939], ["La", "4i", 0.4776, 0, 0.2276], ["Zn", "4i", 0.3245, 0, 0.3126], ["Ga", "2a", 0, 0, 0]]}}, "values": {"formation_energy_eV_per_atom": -0.242, "energy_above_hull_meV_per_atom": 28, "cohesive_energy_eV_per_atom": 3.63, "band_gap_eV": 0.0, "states_at_fermi_level_per_eV_per_atom": 0.96, "unenhanced_sommerfeld_coefficient_mJ_per_K2_per_mol_of_atoms": 2.26, "density_g_per_cm3": 6.41, "volume_Å3_per_atom": 30.87, "magnetic_order": "none", "dimensions_of_bonding": 3, "is_polar": false, "nearest_neighbours_Å": {"La–Zn": 2.99, "La–Ga": 3.2}, "neighbours": {"La1": "2 Zn at 3.20 Å, 1 Ga at 3.23 Å and 9 La at 3.32 to 3.99 Å", "La2": "3 Zn (1 at 2.99 and 2 at 3.40 Å), 1 Ga at 3.27 Å and 8 La at 3.48 to 4.03 Å", "La3": "3 Zn (1 at 3.05 and 2 at 3.64 Å) and 9 La at 3.48 to 4.03 Å", "La4": "1 Zn at 3.14 Å, 2 Ga at 3.20 Å and 9 La (2 at 3.32 and 7 at 3.75 to 3.99 Å) [1 more Zn at 3.96 Å]", "Zn": "9 La at 2.99 to 3.64 Å", "Ga": "8 La (4 at 3.20, 2 at 3.23 and 2 at 3.27 Å) [distorted cube]"}, "lowest_mixture_of_other_formulas": [{"formula": "La2Zn", "space_group": "I4/mmm", "share_of_atoms": 0.545, "formation_energy_eV_per_atom": -0.242, "structure_is_by_analogy": true}, {"formula": "La3Ga", "space_group": "P2_1/c", "share_of_atoms": 0.364, "formation_energy_eV_per_atom": -0.38, "structure_is_from": "our own calculations"}, {"formula": "La", "share_of_atoms": 0.091}], "energy_above_that_mixture_meV_per_atom": 28}, "notes_on_the_results": {"notes": ["DFT reaches this structure both by itself and after a learned potential has taken the relaxation's first steps. No distortion of lower symmetry was looked for, except any that an order of spins or orbitals brings, so the crystal may be unstable against one.", "No lower state came from starting with parallel or opposed spins."]}, "run_times": {"relaxation_and_ground_state": ["The learned potential PET-MAD, first guess at the structure, which DFT may not use (11 atoms): 14 s on 4 vCPUs (AMD EPYC).", "r²SCAN single point, 3 runs (11 atoms): from 18 s (96 k-points, light settings) to 42 s (36 k-points, spin-polarised) on 4 vCPUs (Intel Xeon), summing to 96 s.", "r²SCAN single point, 18 runs (11 atoms): from 10 s to 43 s (both of those: 96 k-points, spin-polarised, light settings) on 16 vCPUs, summing to 6.9 min.", "r²SCAN relaxation, 4 runs (11 atoms): from 11 s (48 k-points, 7 steps) to 3.1 min (144 k-points, spin-polarised, 11 steps) on 16 vCPUs, summing to 5.1 min.", "r²SCAN single point with band energies (11 atoms, 144 k-points, bands at 204 k-points): 52 s on 16 vCPUs (AMD EPYC).", "Together these used 3.5 vCPU-hours."]}}